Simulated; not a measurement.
{"formula": "Sr2Ag7", "space_group": "R-3m", "property": "Bader charges", "method": {"name": "r²SCAN, with Bader's analysis of the density", "program": "our DFT code", "known_error": "In our tests on over 100 crystals, our DFT code's and VASP's mean charges of an element differed by 0.01 e in the median, and by about 0.3 e at most, in perchlorates, where our DFT code's match a calculation with all the electrons."}, "notes": ["Sites are numbered by element in the order of the structure's list, and are given only where an element's atoms differ by 0.05 e or more.", "A Bader charge is not an oxidation state: in a salt it's usually smaller, and in an alloy it also counts how the atoms share the space.", "Our own script averages the atoms' charges, and gives any maximum of the density on a bond between two like atoms of a non-metal or metalloid to those atoms.", "Electrons between the atoms, as in an electride, count as an atom's unless the density has a maximum there."], "structure": {"cell": {"a": 5.772, "c": 41.826}, "sites": [["Sr", "6c", 0, 0, 0.3514], ["Sr", "6c", 0, 0, 0.4486], ["Ag", "3a", 0, 0, 0], ["Ag", "6c", 0, 0, 0.1119], ["Ag", "6c", 0, 0, 0.2218], ["Ag", "9d", 0.5, 0, 0.5], ["Ag", "18h", 0.1661, 0.8339, 0.7234]], "relaxed_in": "r²SCAN", "starting_structure": "a calculated one from the Alexandria database"}, "values": {"mean_charges_e": {"Sr": 1.37, "Ag": -0.39}, "charges_of_unlike_sites_e": {"Sr1": 1.31, "Sr2": 1.42, "Ag1": -0.63, "Ag2": -0.32, "Ag3": -0.3, "Ag4": -0.3, "Ag5": -0.45}, "mean_basin_volumes_Å3": {"Sr": 20.3, "Ag": 22.9}}, "ground_state": {"method": "r²SCAN", "program": "our DFT code", "energy_above_hull_meV_per_atom": 22, "magnetic_order": "none"}, "run_times": {"this_property": ["Our DFT code, r²SCAN single point with Bader charges (18 atoms, 338 k-points): 29 s on 16 vCPUs (Intel Xeon)."]}}